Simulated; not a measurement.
{"title": "A matched pair for the selective deposition of Ru: Ru(dmbd)(CO)₃, with no inhibitor, on F-covered TiN and on SiOCH", "precursor": "Ru(dmbd)(CO)₃ [tricarbonyl(2,3-dimethylbutadiene)ruthenium]", "co-reactant": "H₂ [hydrogen]", "series": ["Selective deposition: Ru(dmbd)(CO)₃ [tricarbonyl(2,3-dimethylbutadiene)ruthenium], with no inhibitor, on two surfaces. The first is each member in turn, and the second is methylated amorphous SiO₂ (a model of SiOCH), with 2.8 Si–CH₃ and 1.4 OH per nm²"], "method": "Plane-wave PAW DFT, on periodic slabs. Learned potentials quenched any glass and proposed the poses and paths, and r²SCAN+rVV10 refined the lowest, so it gives the structures, bond lengths and charges. The other functionals' energies are single points on those structures, with hybrids only where the slab has a gap. A lower pose or path may exist, and only a few sorts of first reaction were searched.", "known_errors": "Such calculations failed our test of whether they predict a measured selectivity. A kinetic rule, which we fixed beforehand, turned their energies into a call of growth on one surface, on the other, or with no selectivity. It was right for 22 of 50 published cases (44%), where always saying “no selectivity” is right for 25. Of the 25 selective cases it got 6 and had 3 backwards, and it called 9 of the other 25 selective. Where all the functionals agreed it was right for 19 of 38. On 24 further cases it got 11, as does that same guess. This tests the slabs, the energies and that rule together, and says nothing of any one energy's accuracy. The simpler comparisons of rates that are given here weren't tested themselves, and neither they nor the methods' agreement should be read as a forecast of whether or where a film grows. Each surface is one small, ideal patch, which is taken to stay as it is. A rate is that of the most reactive site that was found, however scarce, so a face with few such sites can seem as reactive as one with many. Steps, grain boundaries, dirt, later reactions, the precursor's decomposition in the gas and the growth of nuclei are left out, so a ratio of first steps' rates isn't a film's selectivity. This method's transition states missed our check against measurements: r²SCAN+rVV10 put 18 of 19, mostly of small molecules on silicon and metals, lower against the gas than experiments do, and was off by 0.38 eV on average (76% of their mean size, or 3.7 decades in a rate at 250 °C), and rev-vdW-DF2 by 0.30 eV (59%). A second check judged r²SCAN+rVV10's mean errors by pass marks that we fixed beforehand. Its measurements are mostly of small molecules, and its desorptions mostly of weakly bound ones, near 200 K. The 55 free-energy barriers to desorption from metals were 22% off, mostly too high, which passes, but is no better than guessing one value for all (rev-vdW-DF2 was 30% off, mostly too low, and misses). Without Au and Ag r²SCAN+rVV10's error is 32%, which would miss. The 31 on bare oxides and graphite were 18% off, which passes (rev-vdW-DF2 was 29% off, and misses). The 20 prefactors of desorption were 1.5 decades off, mostly too high, which only just passes, but is no better than guessing one value for all. The 16 free-energy barriers to a first reaction on metals were 26% off, mostly too low, which misses (rev-vdW-DF2 was 26% off, mostly too low, and misses). The 14 free-energy barriers to a layer's decomposition on metals were 51% off, mostly too high, which misses, and is no better than guessing one value for all (rev-vdW-DF2 was 50% off, and misses). The worst was four times too high, in a perfect layer that left its fragments no free site, and 3 more layers gave no value. The 10 chances that a precursor reacts at a collision were 4.2 decades off, too high in 8, which misses, and is no better than guessing one value for all (rev-vdW-DF2 was 4.0 decades off, too high in 8, and misses). About half of those references are our estimates from the dose that saturates a face, whereas the calculation is for its best site. The 12 chances that H₂ or CH₄ reacts at a collision with a metal were 1.6 decades off, too high in 12, which passes (rev-vdW-DF2 was 1.0 decades off, too high in 10, and passes). The 43 full layers' densities were 27% off, which misses. On metals the outcome was right for 42 of 43 molecules that react on heating, and 18 of 27 that leave whole, which misses. Another 5 of its slowest cases hadn't ended. No rate was checked for a precursor of Mo, Ru or Hf, on a native oxide, or for any precursor on a layer. The SiOCH slab may not be in its lowest form. ", "definitions": "Energies are electronic ones, in eV, with no zero-point term. A binding energy, a top and a reaction energy count from the surface and the molecule apart, and are negative where they lie lower. A reaction's top is its highest saddle, or what stands in for one, and its products may lie higher still. Its barrier is that top above the whole molecule's bound state, as it's given. No barrier was searched between that state and the gas or a path's start, so the desorption barrier is taken as the binding's size. A reaction's values are those of the site where its path was followed, and its product may lie lower at another. A table of the fastest reaction's rates takes each method's own fastest at each temperature. A star marks what is bound to the surface, and ·H a molecule or ligand that has taken up a hydrogen.", "rates": {"about": "Rates are by transition-state theory, from each named method's energies on r²SCAN+rVV10's structures, with a value for each temperature. The spread is the range of the methods' logarithms. rev-vdW-DF2 and optB88-vdW are close kin, so their agreement shows little. Gases are ideal, with their translation, rigid rotation, symmetry number and spin. Calculated vibrations are r²SCAN+rVV10's harmonic ones, of the whole molecule and of the surface's light atoms that it engages. A small imaginary one counts as real, and any under 50 cm⁻¹ is raised to that. Estimated vibrations come from a rule of ours, which turns a gas's rigid motions into soft vibrations and is fitted to calculated ones, so their prefactors are only typical ones. On 919 calculated states, most of them outside that fit, it misses the free energy's thermal part by 12% on average (about 13-fold in a rate at 280 °C), and by far more with bulky ligands, so it's shifted to match a like calculated state where there is one. Where H₂ meets a precursor's fragment, the estimate for a top or an added product is instead the median of the like calculated ones, which misses those by 7% on average. Every site is taken to cover 0.2 nm², to match the calculated one, to ignore its neighbours and to trap each molecule that strikes it while it's empty. Desorption follows from that by detailed balance. “At once” marks a constant over kT/h, about 10¹³ s⁻¹, where this theory fails and no spread is given. A reaction's rate is how fast an unreacted site is converted for good, if that were its only reaction. A product can fall back until its by-product leaves, or until a further step uses it up, which is assumed to take a second. Only the time that a site spends unreacted is counted, so a rate can exceed that step's. The rate includes the wait for a molecule, so it can't exceed the collisions, and methods that all reach that limit may still differ on the barrier. Tunnelling, other conformers and a weakly bound molecule's free gliding are left out, so the spread isn't the whole error. These are single steps on an ideal face, and not rates of growth.", "celsius": [150, 250, 350], "pressures_Pa": {"precursor": 10, "co-reactant": 100}}, "surfaces": {"F-covered TiN": {"is": "TiN(111), with a full layer of F in the places of the next N", "note": "The full, ordered layer is an idealised ending.", "work_function_eV": {"r²SCAN+rVV10": 4.31}}, "SiOCH": {"is": "methylated amorphous SiO₂ (a model of SiOCH), with 2.8 Si–CH₃ and 1.4 OH per nm²", "note": "This is one patch of 1.5 nm² of one glass, whose sites differ from each other and from other patches'. It has strained small rings, and hollows about 5 Å deep. Its methyls are all on top, where a real low-k film also has them inside, and often pores.", "slab's_band_edges_from_the_vacuum_eV": {"r²SCAN+rVV10": {"highest_filled": -7.73, "lowest_empty": -1.43}, "HSE06-D3(BJ)": {"highest_filled": -8.57, "lowest_empty": -1.24}}}}, "precursor_on_the_clean_surfaces": {"F-covered TiN": {"cell": "0.93 nm², 108 atoms before the gas, 3×3 k-points and 570 eV", "whole_molecule": {"held_by": "no bond or hydrogen bond, going by distances", "shortest_distances_Å": {"its H to the face's F": 2.34}, "bader_charge_of_the_bound_molecule_e": 0.02, "binding_energy_eV": {"r²SCAN+rVV10": -0.59, "rev-vdW-DF2": -0.46, "optB88-vdW": -0.71, "spread": "0.25 eV (42%)"}, "vibrations": "calculated", "desorption": {"log10_rate_constant_per_second": {"r²SCAN+rVV10": [12.0, "at once", "at once"], "rev-vdW-DF2": ["at once", "at once", "at once"], "optB88-vdW": [10.6, 12.0, 12.9]}}}, "fastest_reaction_by_r²SCAN+rVV10_at_250_C": {"equation": "Ru(dmbd)(CO)₃ → Ru(dmbd)(CO)₂* + CO", "doubts": ["Some of these results are doubtful; see the notes after them."], "sort": "loss of its CO to the gas", "lengths_at_its_top_Å": {"Ru–C, parting": 3.2, "Ru–F, forming": 2.95}, "barrier_eV": {"r²SCAN+rVV10": 1.75, "rev-vdW-DF2": 1.75, "optB88-vdW": 1.62, "spread": "0.13 eV (7%)"}, "top_eV": {"r²SCAN+rVV10": 1.16, "rev-vdW-DF2": 1.29, "optB88-vdW": 0.91, "spread": "0.38 eV (33%)"}, "vibrations": "calculated", "log10_prefactor_per_second_at_250_C": 13.6, "notes_on_the_results": {"doubts": ["Its final products' energy isn't known, so its rate is an upper limit.", "Its saddle is that of one stage of the reaction, and wasn't joined to the reactants and the product, so a higher one may lie on the way."]}}, "log10_rate_of_the_fastest_reaction_per_site_per_second": {"r²SCAN+rVV10": [-14.8, -12.0, -10.1], "rev-vdW-DF2": [-16.4, -13.3, -11.2], "optB88-vdW": [-11.8, -9.6, -8.1], "spread": [4.6, 3.7, 3.1]}}, "SiOCH": {"cell": "1.45 nm², 109 atoms before the gas, 1×1 k-points and 540 eV", "whole_molecule": {"held_by": "1 hydrogen bond between its O and the face's H", "shortest_distances_Å": {"its O to the face's H": 2.14}, "bader_charge_of_the_bound_molecule_e": 0.0, "binding_energy_eV": {"r²SCAN+rVV10": -0.69, "rev-vdW-DF2": -0.59, "optB88-vdW": -0.89, "HSE06-D3(BJ)": -0.77, "ωB97M-V": -0.72, "spread": "0.30 eV (43%)"}, "vibrations": "calculated", "desorption": {"log10_rate_constant_per_second": {"r²SCAN+rVV10": [11.8, "at once", "at once"], "rev-vdW-DF2": [12.9, "at once", "at once"], "optB88-vdW": [9.3, 11.1, 12.3], "HSE06-D3(BJ)": [10.8, 12.3, "at once"], "ωB97M-V": [11.3, 12.7, "at once"], "spread": [3.6, null, null]}}}, "fastest_reaction_by_r²SCAN+rVV10_at_250_C": {"equation": "O–H* + Ru(dmbd)(CO)₃ → O–Ru(CO)₃(dmbd·H)*", "doubts": ["Some of these results are doubtful; see the notes after them."], "sort": "addition of the face's O–H to its dmbd ligand and its Ru", "lengths_at_its_top_Å": {"O–H, parting": 1.56, "H–C, forming": 1.22, "Ru–O, forming": 2.97}, "bader_charge_of_the_gas's_atoms_at_its_end_e": 0.7, "barrier_eV": {"r²SCAN+rVV10": 1.22, "rev-vdW-DF2": 1.19, "optB88-vdW": 1.19, "HSE06-D3(BJ)": 1.28, "ωB97M-V": 1.23, "spread": "0.09 eV (7%)"}, "top_eV": {"r²SCAN+rVV10": 0.53, "rev-vdW-DF2": 0.6, "optB88-vdW": 0.3, "HSE06-D3(BJ)": 0.51, "ωB97M-V": 0.5, "spread": "0.30 eV (57%)"}, "reaction_energy_eV": {"r²SCAN+rVV10": -0.7, "rev-vdW-DF2": -0.55, "optB88-vdW": -0.91, "HSE06-D3(BJ)": -0.66, "ωB97M-V": -0.73, "spread": "0.36 eV (51%)"}, "vibrations": "calculated", "log10_prefactor_per_second_at_250_C": 12.1, "notes_on_the_results": {"doubts": ["By r²SCAN+rVV10 at 250 °C its product mostly falls back, so its rate rests on the assumed further step, and would be higher if that is quicker.", "A path with a saddle 0.34 eV lower was passed over, for its poorer product or its other stages."]}}, "log10_rate_of_the_fastest_reaction_per_site_per_second": {"r²SCAN+rVV10": [-9.1, -9.5, -9.6], "rev-vdW-DF2": [-10.1, -10.9, -9.9], "optB88-vdW": [-6.3, -7.4, -7.6], "HSE06-D3(BJ)": [-9.0, -9.9, -9.7], "ωB97M-V": [-8.7, -9.1, -9.5], "spread": [3.8, 3.5, 2.3]}, "other_reactions": [{"equation": "Ru(dmbd)(CO)₃ → Ru(dmbd)(CO)₂* + CO", "r²SCAN+rVV10": {"top_eV": 0.94, "reaction_energy_with_the_by_product_in_the_gas_eV": 1.06}}]}}, "co_reactant_on_the_clean_surface": {"F-covered TiN": {"cell": "0.93 nm², 108 atoms before the gas, 3×3 k-points and 570 eV", "whole_molecule": {"held_by": "no bond or hydrogen bond, going by distances", "shortest_distances_Å": {"its H to the face's F": 2.83}, "bader_charge_of_the_bound_molecule_e": 0.01, "binding_energy_eV": {"r²SCAN+rVV10": -0.04, "rev-vdW-DF2": -0.05, "optB88-vdW": -0.07, "spread": "0.03 eV"}, "vibrations": "calculated", "desorption": {"log10_prefactor_per_second_at_250_C": 11.3, "log10_rate_constant_per_second": {"r²SCAN+rVV10": [11.9, 11.8, 11.7], "rev-vdW-DF2": [11.9, 11.8, 11.7], "optB88-vdW": [11.6, 11.6, 11.5], "spread": [0.3, 0.2, 0.2]}}}, "fastest_reaction_by_r²SCAN+rVV10_at_250_C": {"equation": "F* + H₂ → H* + HF", "sort": "condensation of its H–H with the face's F", "lengths_at_its_top_Å": {"H–H, parting": 0.93, "H–F, forming": 1.21, "H–Ti, forming": 2.0}, "barrier_eV": {"r²SCAN+rVV10": 1.8, "rev-vdW-DF2": 1.88, "optB88-vdW": 1.95, "spread": "0.15 eV (8%)"}, "top_eV": {"r²SCAN+rVV10": 1.75, "rev-vdW-DF2": 1.84, "optB88-vdW": 1.88, "spread": "0.13 eV (7%)"}, "reaction_energy_with_the_by_product_in_the_gas_eV": {"r²SCAN+rVV10": 1.61, "rev-vdW-DF2": 1.5, "optB88-vdW": 1.61, "spread": "0.11 eV (7%)"}, "desorption_barrier_of_the_by_product_eV": "The products lie under 0.1 eV higher apart than where the path ended, which may be a strained state.", "vibrations": "calculated", "log10_prefactor_per_second_at_250_C": 8.8}, "log10_rate_of_the_fastest_reaction_per_site_per_second": {"r²SCAN+rVV10": [-17.8, -13.8, -11.0], "rev-vdW-DF2": [-18.8, -14.5, -11.6], "optB88-vdW": [-19.4, -15.0, -12.0], "spread": [1.6, 1.2, 1.0]}}}, "co_reactant_on_what_the_precursor_leaves_at_250_C": {"SiOCH": {"the_fragment": "It's the product of O–H* + Ru(dmbd)(CO)₃ → O–Ru(CO)₃(dmbd·H)*. The fragment is taken as given. By r²SCAN+rVV10 at 250 °C and 10 Pa it forms at 10^-7.8 s⁻¹ for each site, and falls back at 10^1.6 s⁻¹. ·H₂ marks a ligand that has taken up two hydrogens. An atom that is called the face's may be the fragment's.", "cell": "1.45 nm², 132 atoms before the gas, 1×1 k-points and 540 eV", "whole_molecule": {"held_by": "no bond or hydrogen bond, going by distances", "shortest_distances_Å": {"its H to the face's O": 2.68}, "bader_charge_of_the_bound_molecule_e": 0.0, "binding_energy_eV": {"r²SCAN+rVV10": -0.07, "rev-vdW-DF2": -0.08, "optB88-vdW": -0.1, "HSE06-D3(BJ)": -0.08, "ωB97M-V": -0.08, "spread": "0.03 eV"}, "vibrations": "calculated", "desorption": {"log10_prefactor_per_second_at_250_C": 12.6, "log10_rate_constant_per_second": {"r²SCAN+rVV10": [12.8, 12.8, 12.7], "rev-vdW-DF2": [12.7, 12.7, 12.7], "optB88-vdW": [12.4, 12.5, 12.5], "HSE06-D3(BJ)": [12.7, 12.7, 12.6], "ωB97M-V": [12.7, 12.7, 12.7], "spread": [0.4, 0.3, 0.2]}}}, "fastest_reaction_by_r²SCAN+rVV10_at_250_C": {"equation": "Ru(CO)₃(dmbd·H)* + H₂ → RuH(CO)₃* + dmbd·H₂", "doubts": ["Some of these results are doubtful; see the notes after them."], "sort": "transfer of its hydrogen to the fragment's dmbd·H", "lengths_at_its_top_Å": {"H–H, parting": 1.06, "H–C, forming": 1.55, "Ru–H, forming": 1.7}, "barrier_eV": {"r²SCAN+rVV10": 1.05, "rev-vdW-DF2": 1.06, "optB88-vdW": 1.09, "HSE06-D3(BJ)": 0.91, "ωB97M-V": 1.07, "spread": "0.18 eV (17%)"}, "top_eV": {"r²SCAN+rVV10": 0.98, "rev-vdW-DF2": 0.98, "optB88-vdW": 0.98, "HSE06-D3(BJ)": 0.82, "ωB97M-V": 0.99, "spread": "0.17 eV (17%)"}, "reaction_energy_with_the_by_product_in_the_gas_eV": {"r²SCAN+rVV10": 0.89, "rev-vdW-DF2": 0.85, "optB88-vdW": 1.04, "HSE06-D3(BJ)": 0.66, "ωB97M-V": 0.86, "spread": "0.38 eV (43%)"}, "the_same_with_the_product_settled_to_a_lower_form_which_the_rates_do_not_use_eV": {"r²SCAN+rVV10": 0.75, "rev-vdW-DF2": 0.75, "optB88-vdW": 0.87, "HSE06-D3(BJ)": 0.5, "ωB97M-V": 0.71, "spread": "0.37 eV (49%)"}, "desorption_barrier_of_the_by_product_eV": {"r²SCAN+rVV10": 0.79, "rev-vdW-DF2": 0.71, "optB88-vdW": 0.96, "HSE06-D3(BJ)": 0.74, "ωB97M-V": 0.87, "spread": "0.25 eV (32%)"}, "vibrations": "calculated", "log10_prefactor_per_second_at_250_C": 11.5, "notes_on_the_results": {"doubts": ["A stretch of its way has no located saddle, and a higher one may lie there."]}}, "log10_rate_of_the_fastest_reaction_per_site_per_second": {"r²SCAN+rVV10": [-7.3, -4.9, -3.1], "rev-vdW-DF2": [-7.3, -4.8, -2.8], "optB88-vdW": [-6.9, -4.2, -2.4], "HSE06-D3(BJ)": [-5.4, -3.5, -2.1], "ωB97M-V": [-5.7, -3.1, -1.3], "spread": [1.9, 1.8, 1.8]}, "other_reactions": [{"equation": "Ru(CO)₃(dmbd·H)* + H₂ → RuH(CO)₃(dmbd·H)* + H*, with that H on an atom that held the fragment", "r²SCAN+rVV10": {"top_eV": 1.14, "reaction_energy_eV": 0.38}, "notes_on_the_results": {"doubts": ["At 250 °C its product mostly falls back."]}}, {"equation": "Ru(CO)₃(dmbd·H)* + H₂ → Ru(CO)₂(dmbd·H)(H₂)* + CO", "doubts": ["Some of these results are doubtful; see the notes after them."], "r²SCAN+rVV10": {"top_eV": 1.34, "reaction_energy_with_the_by_product_in_the_gas_eV": 1.06}, "notes_on_the_results": {"doubts": ["Its saddle is very loose, or another motion's."]}}]}}, "comparison": {"about": "These are calculated steps on ideal slabs, and no forecast of whether or where a film grows, even where the methods agree. A rule that we built on such steps called 22 of 50 published cases of selective deposition rightly (44%), where always saying “no selectivity” gets 25. What follows comes from the same states as the rates above. The precursor's uptake is how often an empty site gains it for at least a second. Where the bound molecule stays that long, every collision is assumed to count, less any that a calculated saddle before that state turns back. Otherwise it's the collisions times the chance of its likeliest reaction that leaves its central atom there. It has a range where a product can fall back or carry that atom off, or where the whole molecule, if it ignored its neighbours, would fill most sites but leaves within a second, as the further step that uses that state up takes a second or no time. Where r²SCAN+rVV10 has a by-product leave within that second, its calculated exit is the further step, and gives no range.", "log10_of_the_precursor's_uptake_on_F-covered TiN_over_that_on_SiOCH": {"r²SCAN+rVV10": [-5.7, "-4.2 to -2.5", "-3.1 to -0.5"], "rev-vdW-DF2": [-6.2, "-4.8 to -2.4", "-3.7 to -1.2"], "optB88-vdW": [-5.5, "-4.0 to -2.2", "-3.0 to -0.5"], "spread": [0.7, 0.8, 0.7]}, "at_250_C": "By r²SCAN+rVV10, on F-covered TiN the precursor is taken up by reacting (Ru(dmbd)(CO)₃ → Ru(dmbd)(CO)₂* + CO), at under 10^-10 s⁻¹. On F-covered TiN part of that reaction's way has no calculated top, so the rate may be too high. On SiOCH the precursor is taken up by reacting (O–H* + Ru(dmbd)(CO)₃ → O–Ru(CO)₃(dmbd·H)*), at about 10^-9 s⁻¹, or at about 10^-8 s⁻¹ if that product, which can fall back, is used up at once. On SiOCH that reaction may have an easier way than the one that is given, so the rate may be too low. Its calculated uptake is at least tenfold faster on SiOCH by all 3 methods. It's under 10^-4 s⁻¹ on both by all 3 methods."}}